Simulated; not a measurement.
{"formula": "CuCoP2O7", "space_group": "P1", "property": "surface energy and band edges", "of": {"face": "(1 0 0)", "terminations": ["Cu (out of CuCo), with 2 O at 1.05 Å, O at 1.26 Å, P at 1.84 Å, O at 2.31 Å, P at 2.62 Å, O at 3.16 Å, 2 O at 3.42 Å, CuCo at 4.32 Å and 2 O at 5.39 Å beneath it as cut", "Co (out of CuCo), with 2 O at 0.88 Å, O at 1.14 Å, P at 1.68 Å, O at 1.99 Å, P at 2.46 Å, O at 3.04 Å, 2 O at 3.25 Å, CuCo at 4.32 Å and 2 O at 5.22 Å beneath it as cut"]}, "method": {"name": "r²SCAN+U (U = 2.3 eV on Co) on a slab", "program": "dft"}, "notes": ["The cut shares one plane's atoms unevenly between the two sides, and a face that ends in a whole plane can have very different values.", "The slab's two sides differ, so its energy and stress are their means, and any pair of numbers is in the order of the terminations.", "In the slab's middle, the orbitals that have a U started from the crystal's own filling. Near its faces they went on from a thinner slab's, which had started from that too. The free atoms were slightly shaken. The outer ions' other fillings weren't searched, and one may lie lower.", "The slab is bare and stoichiometric. A learned potential (PET-OMat) chose its cut and starting positions, from which r²SCAN+U relaxed it, with its middle held.", "The remaining notes are on the crystal's structure and ground state.", "r²SCAN binds monovalent Cu in oxides too weakly against divalent Cu and the metal, by about 0.1 eV for each Cu atom in our test against measurement. So it makes Cu₂O unstable against CuO and Cu, though the real one is stable.", "r²SCAN+U can choose the wrong magnetic order, or give one to a crystal that really has none.", "With a U, an order of the d orbitals can distort a crystal far more than it really does."], "caution": "The crystal's structure or ground state is in some doubt; see the notes after the results.", "structure": {"cell": {"a": 4.555, "b": 5.231, "c": 5.411, "alpha": 101.29, "beta": 100.87, "gamma": 101.12}, "sites": [["Cu", "1a", 0, 0, 0], ["Co", "1a", 0.9897, 0.6456, 0.4066], ["P", "1a", 0.4231, 0.5123, 0.895], ["P", "1a", 0.6038, 0.1, 0.4763], ["O", "1a", 0.2399, 0.6717, 0.7521], ["O", "1a", 0.243, 0.3541, 0.0467], ["O", "1a", 0.2905, 0.9322, 0.3093], ["O", "1a", 0.5323, 0.3089, 0.6952], ["O", "1a", 0.7277, 0.6955, 0.0681], ["O", "1a", 0.7874, 0.932, 0.6183], ["O", "1a", 0.7883, 0.2535, 0.3249]], "relaxed_in": "r²SCAN+U (U = 2.3 eV on Co)", "starting_structure": "a calculated one from the Materials Project", "slab": {"atoms": 66, "thickness_A": 26.1, "surface_cell": {"a": 5.23, "b": 5.41, "gamma": 101.3}}}, "values": {"mean_surface_energy_J_per_m2": null, "ionisation_energy_eV": null, "electron_affinity_eV": null}, "ground_state": {"method": "r²SCAN+U", "program": "dft", "energy_above_hull_meV_per_atom": 25, "magnetic_order": "antiferromagnetic"}, "notes_on_the_results": {"notes": ["The slab, or the cell that it's set against, may not have kept the crystal's state of spins and orbitals, since the slab has under a quarter of that cell's gap. More than 3.5 Å below the face, neighbouring atoms move 0.5 Å against each other as the slab relaxes, so it may no longer be a piece of this crystal. So its figures are unreliable, and none is given as a value.", "The cut breaks 10.8 Cu–O (1.96 to 2.45 Å) and 7.2 Co–O (1.96 to 2.05 Å) bonds per nm², besides 3.6 Co–O (2.80 Å) contacts, for the two new faces together.", "The remaining notes are on the crystal's structure and ground state.", "The crystal's relaxation began in space group C2 with 11 atoms in the primitive cell, and didn't keep that symmetry.", "The crystal lies 25 meV per atom above another structure of this formula, one built by analogy with a form of ZnCoP₂O₇, in space group P2_1/c.", "The crystal has moments on Cu, which has no U, and in our tests on such compounds the gap in r²SCAN+U was typically a third of HSE06's."], "on_the_method": {"known_error": "None applies, since it gives no value."}}, "run_times": {"this_property": ["The learned potential PET-OMat, first guess at the structure, which DFT may not use (22 atoms): 10 s on 4 vCPUs (AMD EPYC).", "The learned potential PET-OMat, screening and relaxations of candidate slabs, 4 runs: from 2.6 min (at most 96 atoms, 1 face) to 6.9 min (at most 96 atoms, 12 faces) on 16 vCPUs, summing to 18 min.", "r²SCAN+U single point, 13 runs (spin-polarised): from 16 s (22 atoms, 48 k-points) to 18 min (66 atoms, 110 k-points, cell with vacuum) on 16 vCPUs (AMD EPYC), summing to 67 min.", "r²SCAN+U single point (110 atoms, 60 k-points, spin-polarised, cell with vacuum): 21 min on 32 vCPUs (AMD EPYC).", "r²SCAN+U relaxation in a fixed cell, 5 runs (spin-polarised): from 43 s (22 atoms, 48 k-points, 6 steps) to 15 min (66 atoms, 49 k-points, cell with vacuum, 13 steps) on 16 vCPUs (AMD EPYC), summing to 28 min.", "r²SCAN+U single point with band energies, 2 runs (spin-polarised): 12 s (22 atoms, 36 k-points, bands at 1 k-point) and 8.0 min (66 atoms, 110 k-points, bands at 38 k-points, cell with vacuum) on 16 vCPUs (AMD EPYC).", "HSE06 single point with band energies (22 atoms, 36 k-points, bands at 5 k-points, spin-polarised): 1.7 min on 16 vCPUs (AMD EPYC).", "Together these used 44 vCPU-hours.", "These runs were for 3 cuts of its faces together."]}}